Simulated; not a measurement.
{"formula": "BaBi2O6", "space_group": "P-31m", "property": "point defect", "of": {"defect": "W on Bi's site"}, "method": {"name": "r²SCAN supercell at one k-point, searched from several starting structures in PBEsol, relaxed in VASP, given its energies by single points in our DFT code, corrected for its size, and set against HSE06's band edges", "program": "VASP 6.6.1 for the supercells' structures, with our DFT code for their energies, our DFT code for the band edges and the permittivity, and pydefect 0.10.1 for the correction", "known_error": "Twenty donors' levels were 0.15 eV from measured ones on average, but the seven deeper than 0.1 eV were 0.4 off and the worst 1.4; formation energies were 0.5 eV off for Schottky and Frenkel pairs, nearly all in halides, and a like calculation of neutral oxygen vacancies was 0.8 eV off. All those tests but the oxygen vacancies' had VASP's energies for the supercells, and not our DFT code's. The cells weren't relaxed again in our DFT code, which would usually change the energies only slightly."}, "notes": ["Charges from +1 to −1 were calculated, in a supercell of 54 atoms whose images lie 9.7 Å apart. There, at one mean-value k-point, away from Γ, VASP relaxed eight defect structures with PBEsol, and then, with r²SCAN, the best at each charge that the defect held. A relaxation stops, often at its first step in the second functional, once it is predicted to gain under 4 meV more in the first or 8 meV in the second, and that gain is counted. One that runs out of steps may have up to 50 meV left. The size correction (after Kumagai and Oba) uses a static permittivity of 8.3 to 13.0 by axis.", "Where W has a partly filled d or f shell, its levels are less sure, since r²SCAN misplaces such a shell.", "Each charge's spin was chosen at a k-point that splits degenerate levels, and in PBEsol unless another came close there, so a higher one may be the true one. Only the nearest neighbours are listed, so longer bonds may be left out. In such a compound of Bi, HSE06's gap may be too wide as well as too narrow, and the levels' depths err with it. The edges' error also passes into the formation energies of charged states, and of those with a shallow or localised carrier.", "Spin–orbit coupling is left out, though it is strong in the 5d shell of W, so any level or spin that involves that shell is less sure.", "The remaining notes are on the crystal's structure and ground state.", "The gap in r²SCAN is typically 20 to 30% too narrow, by our tests."], "caution": "Some of these results are doubtful; see the notes after them.", "values": {"host_band_gap_eV": 2.82, "stable_charges": null, "transition_levels": [{"charges": "+1/0", "above_valence_band_eV": null, "below_conduction_band_eV": null}], "formation_energy_with_fermi_level_at_valence_band_top_eV": {"+1": -0.96, "0": null}, "formation_energy_with_fermi_level_in_mid_gap_eV": 0.45, "growth_for_these_energies": {"chemical_potentials_from_elements_at_0_K_eV": {"W": -10.13, "Bi": -3.02}, "in_equilibrium_with": ["solid Ba₂Bi₂O₇ (structure by analogy)", "solid Bi₄O₇ from the Materials Project", "solid BaWO₄ from the Materials Project"]}}, "structure": {"cell": {"a": 5.606, "c": 5.779}, "sites": [["Ba", "1a", 0, 0, 0], ["Bi", "2d", "1/3", "2/3", 0.5], ["O", "6k", 0.3805, 0, 0.295]], "relaxed_in": "r²SCAN", "starting_structure": "a calculated one, made by putting other elements into a structure from the Materials Project or the Crystallography Open Database and relaxing it with the learned potential PET-OMat"}, "ground_state": {"method": "r²SCAN", "program": "our DFT code", "energy_above_hull_meV_per_atom": 0, "magnetic_order": "none"}, "notes_on_the_results": {"notes": ["Aligned by the mean electrostatic potential, HSE06's valence-band top lies 0.74 eV below r²SCAN's, and its conduction-band bottom 0.20 eV above r²SCAN's, whose gap is 1.87 eV with the supercell's settings. These values leave out spin–orbit coupling, which widens the ground state's gap by 0.03 eV. Unless it is said below, a deep level stays put while those edges move, so its depth changes by that edge's shift.", "The formation energies and levels are from single points in our DFT code with r²SCAN, at the same k-point, on the structures that VASP relaxed: the perfect cell's and the defect's at charges of +1, 0 and −1. The elements' energies are our DFT code's too, as the chemical potentials are. The structures, the spins, the orbitals that decide which states count and the trapped electron's binding are VASP's. So are r²SCAN's own gap and band edges above.", "The level (+1/0) isn't settled: at a charge of 0, the search for a trapped electron found only one that has at most a quarter of its orbital on any one atom, and whose depth this method can't give. Such a carrier can still be a small polaron that one atom shares with its neighbours. By r²SCAN or r²SCAN+rVV10, with the self-interaction taken out, most that we examined had over two thirds of their orbital on seven atoms. Whatever that state's energy, the charges +1 and −1 cross 2.60 eV above the valence-band top and 0.22 eV below the conduction-band bottom, so the donor level is at least that deep.", "At a charge of +1, it has 6 O at 1.93 Å, where Bi had 6 O at 2.11 Å. At a charge of −1, it has 6 O at 1.83 to 2.04 Å, where Bi had 6 O at 2.11 Å.", "By these energies the crystal can't form from O₂ at 1000 K and 1 bar (−1.10 eV for O), so the growth that needs the least of that gas is taken, whether or not it is the best.", "These further numbers aren't settled. A state at a charge of 0 isn't counted, since a carrier might trap itself more deeply. If it is counted, then by r²SCAN's own states, at +1, 0 and −1, the metastable (+1/0) lies 0.21 eV below the conduction-band bottom. At a charge of 0 the search for a trapped electron found one that is bound by 0.89 eV, but only 21% of it lies on its leading atom. The distortion that traps the electron costs 0.88 eV, so that its light would peak at 1.05 eV.", "Whether a charge more negative than 0 is stable isn't known, since that turns on an energy that this method can't give.", "These numbers aren't settled, and are only for information. The charges that came out stable are +1 and −1. With the Fermi level at the valence-band top, the formation energy came out at 1.81 eV or less at a charge of 0 and 4.23 eV at −1. A bound isn't a run's energy, but that of the next charge with a weakly bound carrier added. Counted from the valence-band top, the runs put the level (+1/−1) at 2.60 eV.", "With the Fermi level less than 0.96 eV above the valence-band top its energy is below zero, so it would form until it had pushed the Fermi level back.", "The remaining notes are on the crystal's structure and ground state.", "Learned potentials relaxed some other structures of this formula and put them higher, and DFT didn't calculate them, so one may still be lower."]}, "run_times": {"this_property": ["Our DFT code, HSE06 single point with band energies (9 atoms, 4×4×4 k-mesh, bands at 2 k-points): 25 s on 16 vCPUs (AMD EPYC).", "Our DFT code, r²SCAN single point with band energies (9 atoms, 5×5×5 k-mesh, bands at 4 k-points): 10 s on 4 vCPUs (AMD EPYC).", "Our DFT code, r²SCAN DFPT Γ-point phonons, permittivity and Born charges with their ground state (9 atoms, 5×5×5 k-mesh, further k-points of its own for the field's response): 27 s on 16 vCPUs (AMD EPYC).", "pydefect, finite-size charge corrections, 12 runs: 2 to 3 s each on 4 vCPUs, summing to 25 s.", "Our DFT code, r²SCAN single point, 4 runs (54 atoms, 1 k-point): from 24 s to 52 s (spin-polarised) on 4 vCPUs (Intel Xeon), summing to 2.6 min.", "Its runs, timed or not, include those on the perfect crystal, and any on an element, but not those behind its hull of competing phases."]}}